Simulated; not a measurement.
{"formula": "Ba2NiSbN", "space_group": "P4/mmm", "property": "electric field gradients and quadrupole couplings", "method": {"name": "r²SCAN+rVV10", "program": "our DFT code", "known_error": "In our tests on 74 crystals, 83 quadrupole couplings of various elements lay typically 10% from the measured ones, and within 25% four times in five, though small ones can be far off."}, "notes": ["The gradients are for atoms at rest. Vzz is the tensor's principal value of largest size. A coupling is the size of eQVzz/h, for the isotope's tabulated quadrupole moment Q (Stone, IAEA, INDC(NDS)-0833, 2021).", "Spin–orbit coupling is left out, which can move the gradients at and beside Sb. In our tests it moved some heavy elements' by next to nothing, and Bi's in Bi₂Se₃ by over half.", "The gradient at Ni is less sure than the known error says. In our repeats of gradients over 0.3 × 10²¹ V/m² that passed our other checks, our DFT code's and VASP's sizes differed by over a quarter at 17 of 48 sites of Ni and 12 of 44 of Ir, against 4% of all others."], "caution": "Some of these results are doubtful; see the notes after them.", "values": {"sites": {"Ba": {"Vzz_1e21_V_per_m2": 20.0, "asymmetry": 0.04, "isotope": "137Ba", "quadrupole_coupling_size_MHz": 114, "highest_NQR_line_MHz": 57.2}, "Ni": {"Vzz_1e21_V_per_m2": -1.55, "asymmetry": 0.0, "isotope": "61Ni", "quadrupole_coupling_size_MHz": 6.08, "highest_NQR_line_MHz": 3.04}, "Sb": {"Vzz_1e21_V_per_m2": 39.0, "asymmetry": 0.0, "Vzz_axis": "along c (towards a neighbouring Sb)", "isotope": "121Sb", "quadrupole_coupling_size_MHz": 512, "highest_NQR_line_MHz": 154}, "N": {"Vzz_1e21_V_per_m2": -3.94, "asymmetry": 0.0, "isotope": "14N", "quadrupole_coupling_size_MHz": 1.95, "highest_NQR_line_MHz": 1.46}}}, "structure": {"cell": {"a": 6.026, "c": 3.523}, "sites": [["Ba", "2e", 0, 0.5, 0.5], ["Ni", "1a", 0, 0, 0], ["Sb", "1c", 0.5, 0.5, 0], ["N", "1b", 0, 0, 0.5]], "relaxed_in": "r²SCAN+rVV10", "starting_structure": "a calculated one from the Alexandria database"}, "ground_state": {"method": "r²SCAN+rVV10", "program": "our DFT code", "energy_above_hull_meV_per_atom": 89, "magnetic_order": "none"}, "notes_on_the_results": {"notes": ["By Löwdin's projections, Sb's p orbital along the axis of Vzz holds 0.99 electrons, and the two across it 1.35 each on average. These counts move charge from anions to cations, so they compare only between sites with like neighbours, and to about 0.03 electron. In our tests such counts followed large changes of a gradient, but not always those of about 10%.", "At Ba, Ni and N, a coarser mesh of k-points may change the gradient by up to a quarter, or by 0.04 × 10²¹ V/m² where it is small."]}, "run_times": {"this_property": ["Our DFT code, r²SCAN+rVV10 single point with electric field gradients (5 atoms, 3,000 k-points): 10 s on 16 vCPUs (Intel Xeon).", "Our DFT code, r²SCAN+rVV10 single point with electric field gradients (5 atoms, 1,458 k-points): 30 s on 4 vCPUs (Intel Xeon).", "Our DFT code, r²SCAN+rVV10 single point (5 atoms, 648 k-points): 26 s on 4 vCPUs (Intel Xeon).", "Together these used 6.4 vCPU-minutes."]}}